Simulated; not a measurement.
{"formula": "Tl4S3", "space_group": "P2_1/c", "property": "relaxed structure and formation energy", "method": {"name": "r²SCAN+rVV10", "program": "our DFT code"}, "notes": ["The values with spin–orbit coupling rest on a further run, with no atom moved. All the others leave it out. In our tests on six compounds, our DFT code and VASP differed by 0.01 eV per atom on average in the coupling's effect on the formation energy.", "The hull is built from a list of measured and predicted phases of these elements, in the same method. Most of those were relaxed by a learned potential and then loosely by DFT, which in a few left the potential's cell as it was.", "Without spin–orbit coupling, which lowers free atoms of Tl, Pb, Bi and Po, the cohesive energy is too high.", "A label such as Tl1 counts that element's sites, in the structure's order.", "The formation energy is relative to hcp Tl and orthorhombic S₈.", "Our list of phases has no other structure of this formula, so none was compared.", "Without spin–orbit coupling, a narrow gap in r²SCAN+rVV10 of a compound of Sb, Te, Hg or Tl can be too wide as well as too narrow."], "values": {"formation_energy_eV_per_atom": -0.371, "energy_above_hull_meV_per_atom": 0, "cohesive_energy_eV_per_atom": 3.03, "band_gap_eV": 1.01, "gap_is_direct": false, "least_direct_gap_eV": 1.02, "density_g_per_cm3": 7.82, "volume_Å3_per_atom": 27.73, "magnetic_order": "none", "formation_energy_with_spin_orbit_eV_per_atom": -0.312, "band_gap_with_spin_orbit_eV": 0.95, "least_direct_gap_with_spin_orbit_eV": 0.96, "dimensions_of_bonding": 3, "is_polar": false, "nearest_neighbours_Å": {"Tl–S": 2.51}, "neighbours": {"Tl1": "5 S at 2.93 to 3.57 Å and 4 Tl at 3.49 to 3.81 Å", "Tl2": "4 S (1 at 2.51, 2 at 2.56 and 1 at 2.59 Å) [TlS₄ tetrahedron, angles 101 to 120°]", "Tl3": "5 S at 2.99 to 3.25 Å and 2 Tl at 3.46 and 3.48 Å [1 more S at 3.61 Å]", "Tl4": "4 S at 2.90 to 3.24 Å and 5 Tl at 3.46 to 3.82 Å [1 more S at 3.67 Å]", "S1": "6 Tl (2 at 2.56 to 2.59 and 4 at 3.24 to 3.37 Å, the nearest two 102° apart)", "S2": "6 Tl (1 at 2.56 and 5 at 2.93 to 3.24 Å)", "S3": "5 Tl (1 at 2.51 and 4 at 2.90 to 3.14 Å)"}, "lowest_mixture_of_other_formulas": [{"formula": "TlS", "space_group": "I4/mcm", "share_of_atoms": 0.571, "formation_energy_eV_per_atom": -0.329, "structure_is_from": "the Materials Project"}, {"formula": "Tl2S", "space_group": "P3", "share_of_atoms": 0.429, "formation_energy_eV_per_atom": -0.418, "structure_is_from": "the Materials Project"}], "energy_above_that_mixture_meV_per_atom": -3}, "measured": ["Measured at an unlisted temperature: a = 7.757 Å, b = 13.030 Å, c = 7.972 Å and β = 103.99° (Leclerc and Bailly, Acta Crystallographica B 29, 2334, 1973; COD 2107163). The relaxed volume is 0.7% smaller. In the measured cell, the relaxed fractional coordinates put every atom within 0.14 Å of its measured place.", "Measured: density 7.8 g/cm³ (monoclinic).", "Measured: volume 27.92 Å³/atom (diffraction)."], "structure": {"cell": {"a": 7.712, "b": 12.999, "c": 7.97, "beta": 103.59}, "sites": [["Tl", "4e", 0.0542, -0.001, 0.2842], ["Tl", "4e", 0.16, 0.2309, 0.034], ["Tl", "4e", 0.3783, 0.6854, 0.5893], ["Tl", "4e", 0.3846, 0.5579, 0.2064], ["S", "4e", 0.0559, 0.7502, 0.2674], ["S", "4e", 0.2674, 0.0448, 0.034], ["S", "4e", 0.409, 0.1421, 0.553]], "relaxed_in": "r²SCAN+rVV10", "before_relaxation": {"source": "a measured one from the Crystallography Open Database", "space_group": "P2_1/c", "cell": {"a": 7.757, "b": 13.03, "c": 7.972, "beta": 103.99}, "sites": [["Tl", "4e", 0.0567, 0, 0.2858], ["Tl", "4e", 0.165, 0.2309, 0.032], ["Tl", "4e", 0.3726, 0.6866, 0.5879], ["Tl", "4e", 0.3845, 0.5574, 0.2074], ["S", "4e", 0.04, 0.746, 0.269], ["S", "4e", 0.284, 0.045, 0.03], ["S", "4e", 0.417, 0.143, 0.56]]}}, "notes_on_the_results": {"notes": ["DFT reaches this structure both by itself and after a learned potential has taken the relaxation's first steps. No distortion of lower symmetry was looked for, except any that an order of spins or orbitals brings, so the crystal may be unstable against one.", "Through its 5 S, Tl1 shares edges with 7 Tl, and corners with 11 Tl (Tl–S–Tl 66 to 168°). Through their 4 S, Tl2 and Tl4 each share edges with 4 Tl, and corners with 12 Tl (Tl–S–Tl 66 to 171°). Through its 5 S, Tl3 shares edges with 6 Tl, and corners with 13 Tl (Tl–S–Tl 66 to 171°).", "No moments survive from a start with parallel spins.", "The band gap is indirect, from a point near k = (0.14, 0, 0.08) to a point near k = (0.22, 0.02, 0.03). At their nearest, the two edges' k-points lie 0.06 Å⁻¹ apart. The least direct gap lies at a point near k = (0.18, 0, 0.03). Here k is in the reciprocal axes of the conventional cell."], "on_the_method": {"known_error": "On compounds with a large volume per atom in our tests, it missed measured formation enthalpies by 0.06 eV per atom and volumes by 1.7% on average. Its competing phases and elements may have used any of our builds. Put on one zero, their energies agreed within 0.13 meV per atom in nine of ten, but about one magnetic run in fifty ended in another state."}}, "run_times": {"relaxation_and_ground_state": ["The learned potential PET-MAD, first guess at the structure, which DFT may not use (28 atoms): 12 s on 4 vCPUs (AMD EPYC).", "Our DFT code, r²SCAN+rVV10 single point, 2 runs (28 atoms, 12 k-points, spin-polarised): 14 s each on 16 vCPUs (AMD EPYC).", "Our DFT code, r²SCAN+rVV10 single point (28 atoms, 8 k-points): 18 s on 4 vCPUs (AMD EPYC).", "Our DFT code, r²SCAN+rVV10 relaxation, 4 runs (28 atoms): from 10 s (8 k-points, 4 steps) to 24 s (12 k-points, 9 steps) on 16 vCPUs (AMD EPYC), summing to 65 s.", "Our DFT code, r²SCAN+rVV10 single point with band energies, 6 runs (28 atoms, 12 k-points): from 8 s (bands at 10 k-points) to 21 s (bands at 39 k-points) on 16 vCPUs (AMD EPYC), summing to 80 s.", "Our DFT code, r²SCAN+rVV10+SOC single point with band energies (28 atoms, 8 k-points, bands at 16 k-points): 29 s on 16 vCPUs (AMD EPYC).", "Together these used 56 vCPU-minutes."]}}